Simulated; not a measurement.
{"series": "Responses to fields and strains: GaN with n Sc on cation sites, in a cell of 48 formula units, stress-free", "what_changes": "the number n", "about": "These values are gathered from the members' own records, and the series may have further members that aren't given here. A pair of members is compared in the methods that have both. The methods disagree on it if two put it in opposite orders, each by more than any stated margin, and it's otherwise too close to tell if one is within that margin. Signs are counted likewise. A percentage is null where the mean size is within the margin. Agreement between methods doesn't show that they're right.", "quantities": [{"quantity": "the wurtzite phase's static permittivity along c", "methods_and_checks": ["DFT, for one domain at 0 K, from structures that the learned potential PET-MAD proposed. Each functional has its own relaxations. Against measurements, the static permittivity of stress-free cells in r²SCAN+rVV10 had errors of +0 to +1% (2 values) in GaN."], "members": [{"member": "n = 0 (Ga48N48)", "r²SCAN+rVV10": 10.54, "r²SCAN": 10.63, "PBEsol": 11.19, "LDA": 10.7, "HSE06": 10.28}, {"member": "n = 2 (Ga46Sc2N48)", "r²SCAN+rVV10": 10.79, "r²SCAN": 10.88, "PBEsol": 11.44, "LDA": 10.96, "HSE06": 10.52}, {"member": "n = 4 (Ga44Sc4N48)", "r²SCAN+rVV10": 11.1, "r²SCAN": 11.19, "PBEsol": 11.75, "LDA": 11.29, "HSE06": 10.82}, {"member": "n = 6 (Ga42Sc6N48)", "r²SCAN+rVV10": 11.38, "r²SCAN": 11.47, "PBEsol": 12.04, "LDA": 11.6, "HSE06": 11.09}, {"member": "n = 8 (Ga40Sc8N48)", "r²SCAN+rVV10": 11.7, "r²SCAN": 11.78, "PBEsol": 12.37, "LDA": 11.94, "HSE06": 11.39}, {"member": "n = 10 (Ga38Sc10N48)", "r²SCAN+rVV10": 12.03, "r²SCAN": 12.1, "PBEsol": 12.71, "LDA": 12.31, "HSE06": 11.69}, {"member": "n = 12 (Ga36Sc12N48)", "r²SCAN+rVV10": 12.5, "r²SCAN": 12.57, "PBEsol": 13.21, "LDA": 12.82, "HSE06": 12.13}, {"member": "n = 14 (Ga34Sc14N48)", "r²SCAN+rVV10": 12.7, "r²SCAN": 12.76, "PBEsol": 13.42, "LDA": 13.04, "HSE06": 12.3}, {"member": "n = 16 (Ga32Sc16N48)", "r²SCAN+rVV10": 13.15, "r²SCAN": 13.19, "PBEsol": 13.89, "LDA": 13.53, "HSE06": 12.72}, {"member": "n = 18 (Ga30Sc18N48)", "r²SCAN+rVV10": 13.47, "r²SCAN": 13.48, "PBEsol": 14.24, "LDA": 13.9, "HSE06": 12.99}, {"member": "n = 20 (Ga28Sc20N48)", "r²SCAN+rVV10": 13.78, "r²SCAN": 13.78, "PBEsol": 14.56, "LDA": 14.25, "HSE06": 13.27}, {"member": "n = 22 (Ga26Sc22N48)", "r²SCAN+rVV10": 14.37, "r²SCAN": 14.3, "PBEsol": 15.16, "LDA": 14.94, "HSE06": 13.75}, {"member": "n = 24 (Ga24Sc24N48)", "r²SCAN+rVV10": 15.6, "r²SCAN": 15.33, "PBEsol": 16.47, "LDA": 16.6, "HSE06": 14.69}, {"member": "n = 28 (Sc28Ga20N48)", "r²SCAN+rVV10": 20.66, "r²SCAN": 18.82, "PBEsol": 23.59, "LDA": 25.57, "HSE06": 17.94}, {"member": "n = 32 (Sc32Ga16N48)", "r²SCAN+rVV10": 36.24, "r²SCAN": 35.15, "HSE06": 35.68}], "agreement": {"margin": 0.05, "all methods": {"on_each_member's_sign": {"agree": 15, "disagree": 0}, "on_each_pair's_order": {"agree": 105, "disagree": 0}}, "r²SCAN against r²SCAN+rVV10": {"on_each_member's_sign": {"agree": 15, "disagree": 0}, "on_each_pair's_order": {"agree": 105, "disagree": 0}, "mean_difference": -0.172, "mean_absolute_difference_as_percent_of_the_mean_size": 1.8, "mean_absolute_difference_in_changes_between_members_as_percent_of_their_mean_size": 8.3}, "HSE06 against r²SCAN+rVV10": {"on_each_member's_sign": {"agree": 15, "disagree": 0}, "on_each_pair's_order": {"agree": 105, "disagree": 0}, "mean_difference": -0.583, "mean_absolute_difference_as_percent_of_the_mean_size": 4.0, "mean_absolute_difference_in_changes_between_members_as_percent_of_their_mean_size": 8.7}, "PBEsol against r²SCAN+rVV10": {"on_each_member's_sign": {"agree": 14, "disagree": 0}, "on_each_pair's_order": {"agree": 91, "disagree": 0}, "mean_difference": 0.876, "mean_absolute_difference_as_percent_of_the_mean_size": 6.7, "mean_absolute_difference_in_changes_between_members_as_percent_of_their_mean_size": 14.3}, "LDA against r²SCAN+rVV10": {"on_each_member's_sign": {"agree": 14, "disagree": 0}, "on_each_pair's_order": {"agree": 91, "disagree": 0}, "mean_difference": 0.691, "mean_absolute_difference_as_percent_of_the_mean_size": 5.3, "mean_absolute_difference_in_changes_between_members_as_percent_of_their_mean_size": 31.8}}}, {"quantity": "the wurtzite phase's e33, in C/m²", "methods_and_checks": ["DFT, for one domain at 0 K, from structures that the learned potential PET-MAD proposed. Each functional has its own relaxations. This quantity wasn't checked against measurements in GaN."], "members": [{"member": "n = 0 (Ga48N48)", "r²SCAN+rVV10": 0.79, "r²SCAN": 0.73, "PBEsol": 0.75, "LDA": 0.81, "HSE06": 0.77}, {"member": "n = 2 (Ga46Sc2N48)", "r²SCAN+rVV10": 0.87, "r²SCAN": 0.81, "PBEsol": 0.83, "LDA": 0.89, "HSE06": 0.85}, {"member": "n = 4 (Ga44Sc4N48)", "r²SCAN+rVV10": 0.99, "r²SCAN": 0.92, "PBEsol": 0.95, "LDA": 1.02, "HSE06": 0.96}, {"member": "n = 6 (Ga42Sc6N48)", "r²SCAN+rVV10": 1.08, "r²SCAN": 1.01, "PBEsol": 1.04, "LDA": 1.11, "HSE06": 1.05}, {"member": "n = 8 (Ga40Sc8N48)", "r²SCAN+rVV10": 1.21, "r²SCAN": 1.13, "PBEsol": 1.16, "LDA": 1.24, "HSE06": 1.17}, {"member": "n = 10 (Ga38Sc10N48)", "r²SCAN+rVV10": 1.32, "r²SCAN": 1.24, "PBEsol": 1.28, "LDA": 1.37, "HSE06": 1.27}, {"member": "n = 12 (Ga36Sc12N48)", "r²SCAN+rVV10": 1.52, "r²SCAN": 1.43, "PBEsol": 1.48, "LDA": 1.58, "HSE06": 1.45}, {"member": "n = 14 (Ga34Sc14N48)", "r²SCAN+rVV10": 1.58, "r²SCAN": 1.48, "PBEsol": 1.54, "LDA": 1.64, "HSE06": 1.51}, {"member": "n = 16 (Ga32Sc16N48)", "r²SCAN+rVV10": 1.75, "r²SCAN": 1.64, "PBEsol": 1.71, "LDA": 1.82, "HSE06": 1.66}, {"member": "n = 18 (Ga30Sc18N48)", "r²SCAN+rVV10": 1.85, "r²SCAN": 1.72, "PBEsol": 1.82, "LDA": 1.94, "HSE06": 1.74}, {"member": "n = 20 (Ga28Sc20N48)", "r²SCAN+rVV10": 1.99, "r²SCAN": 1.86, "PBEsol": 1.96, "LDA": 2.11, "HSE06": 1.87}, {"member": "n = 22 (Ga26Sc22N48)", "r²SCAN+rVV10": 2.24, "r²SCAN": 2.08, "PBEsol": 2.21, "LDA": 2.4, "HSE06": 2.07}, {"member": "n = 24 (Ga24Sc24N48)", "r²SCAN+rVV10": 2.75, "r²SCAN": 2.53, "PBEsol": 2.75, "LDA": 3.07, "HSE06": 2.5}, {"member": "n = 28 (Sc28Ga20N48)", "r²SCAN+rVV10": 4.03, "r²SCAN": 3.59, "PBEsol": 4.34, "LDA": 4.74, "HSE06": 3.57}, {"member": "n = 32 (Sc32Ga16N48)", "r²SCAN+rVV10": 5.06, "r²SCAN": 5.1, "HSE06": 5.07}], "agreement": {"margin": 0.015, "all methods": {"on_each_member's_sign": {"agree": 15, "disagree": 0}, "on_each_pair's_order": {"agree": 105, "disagree": 0}}, "r²SCAN against r²SCAN+rVV10": {"on_each_member's_sign": {"agree": 15, "disagree": 0}, "on_each_pair's_order": {"agree": 105, "disagree": 0}, "mean_difference": -0.117, "mean_absolute_difference_as_percent_of_the_mean_size": 6.3, "mean_absolute_difference_in_changes_between_members_as_percent_of_their_mean_size": 8.1}, "HSE06 against r²SCAN+rVV10": {"on_each_member's_sign": {"agree": 15, "disagree": 0}, "on_each_pair's_order": {"agree": 105, "disagree": 0}, "mean_difference": -0.101, "mean_absolute_difference_as_percent_of_the_mean_size": 5.3, "mean_absolute_difference_in_changes_between_members_as_percent_of_their_mean_size": 9.3}, "PBEsol against r²SCAN+rVV10": {"on_each_member's_sign": {"agree": 14, "disagree": 0}, "on_each_pair's_order": {"agree": 91, "disagree": 0}, "mean_difference": -0.0107, "mean_absolute_difference_as_percent_of_the_mean_size": 3.2, "mean_absolute_difference_in_changes_between_members_as_percent_of_their_mean_size": 6.3}, "LDA against r²SCAN+rVV10": {"on_each_member's_sign": {"agree": 14, "disagree": 0}, "on_each_pair's_order": {"agree": 91, "disagree": 0}, "mean_difference": 0.126, "mean_absolute_difference_as_percent_of_the_mean_size": 7.4, "mean_absolute_difference_in_changes_between_members_as_percent_of_their_mean_size": 17.0}}}, {"quantity": "the wurtzite phase's d33 with its plane clamped, in pm/V", "methods_and_checks": ["DFT, for one domain at 0 K, from structures that the learned potential PET-MAD proposed. Each functional has its own relaxations. This quantity wasn't checked against measurements in GaN."], "members": [{"member": "n = 0 (Ga48N48)", "r²SCAN+rVV10": 1.96, "r²SCAN": 1.82, "PBEsol": 1.96, "LDA": 1.98, "HSE06": 1.92}, {"member": "n = 2 (Ga46Sc2N48)", "r²SCAN+rVV10": 2.3, "r²SCAN": 2.15, "PBEsol": 2.31, "LDA": 2.33, "HSE06": 2.25}, {"member": "n = 4 (Ga44Sc4N48)", "r²SCAN+rVV10": 2.8, "r²SCAN": 2.64, "PBEsol": 2.83, "LDA": 2.85, "HSE06": 2.73}, {"member": "n = 6 (Ga42Sc6N48)", "r²SCAN+rVV10": 3.27, "r²SCAN": 3.08, "PBEsol": 3.31, "LDA": 3.33, "HSE06": 3.17}, {"member": "n = 8 (Ga40Sc8N48)", "r²SCAN+rVV10": 3.89, "r²SCAN": 3.67, "PBEsol": 3.95, "LDA": 3.98, "HSE06": 3.74}, {"member": "n = 10 (Ga38Sc10N48)", "r²SCAN+rVV10": 4.51, "r²SCAN": 4.25, "PBEsol": 4.6, "LDA": 4.65, "HSE06": 4.3}, {"member": "n = 12 (Ga36Sc12N48)", "r²SCAN+rVV10": 5.64, "r²SCAN": 5.3, "PBEsol": 5.78, "LDA": 5.87, "HSE06": 5.33}, {"member": "n = 14 (Ga34Sc14N48)", "r²SCAN+rVV10": 6.14, "r²SCAN": 5.76, "PBEsol": 6.31, "LDA": 6.4, "HSE06": 5.78}, {"member": "n = 16 (Ga32Sc16N48)", "r²SCAN+rVV10": 7.48, "r²SCAN": 6.94, "PBEsol": 7.69, "LDA": 7.87, "HSE06": 6.92}, {"member": "n = 18 (Ga30Sc18N48)", "r²SCAN+rVV10": 8.51, "r²SCAN": 7.83, "PBEsol": 8.8, "LDA": 9.1, "HSE06": 7.76}, {"member": "n = 20 (Ga28Sc20N48)", "r²SCAN+rVV10": 9.93, "r²SCAN": 9.07, "PBEsol": 10.27, "LDA": 10.75, "HSE06": 8.95}, {"member": "n = 22 (Ga26Sc22N48)", "r²SCAN+rVV10": 12.45, "r²SCAN": 11.16, "PBEsol": 12.88, "LDA": 13.84, "HSE06": 10.88}, {"member": "n = 24 (Ga24Sc24N48)", "r²SCAN+rVV10": 18.4, "r²SCAN": 16.1, "PBEsol": 19.64, "LDA": 22.26, "HSE06": 15.57}, {"member": "n = 28 (Sc28Ga20N48)", "note": "Its own record lists a doubt. The wurtzite phase's softest strain has a modulus of 26 GPa in r²SCAN+rVV10, 24 GPa in r²SCAN, 25 GPa in PBEsol, 38 GPa in LDA and 22 GPa in HSE06, so the constants d that involve it are uncertain.", "r²SCAN+rVV10": 35.41, "r²SCAN": 32.21, "PBEsol": 39.93, "LDA": 37.48, "HSE06": 32.69}, {"member": "n = 32 (Sc32Ga16N48)", "r²SCAN+rVV10": 32.8, "r²SCAN": 35.4, "HSE06": 34.25}], "agreement": {"margin": 0.05, "all methods": {"on_each_member's_sign": {"agree": 15, "disagree": 0}, "on_each_pair's_order": {"agree": 104, "disagree": 1}}, "r²SCAN against r²SCAN+rVV10": {"on_each_member's_sign": {"agree": 15, "disagree": 0}, "on_each_pair's_order": {"agree": 104, "disagree": 1}, "mean_difference": -0.541, "mean_absolute_difference_as_percent_of_the_mean_size": 8.6, "mean_absolute_difference_in_changes_between_members_as_percent_of_their_mean_size": 11.5}, "HSE06 against r²SCAN+rVV10": {"on_each_member's_sign": {"agree": 15, "disagree": 0}, "on_each_pair's_order": {"agree": 104, "disagree": 1}, "mean_difference": -0.617, "mean_absolute_difference_as_percent_of_the_mean_size": 7.8, "mean_absolute_difference_in_changes_between_members_as_percent_of_their_mean_size": 10.8}, "PBEsol against r²SCAN+rVV10": {"on_each_member's_sign": {"agree": 14, "disagree": 0}, "on_each_pair's_order": {"agree": 91, "disagree": 0}, "mean_difference": 0.541, "mean_absolute_difference_as_percent_of_the_mean_size": 6.2, "mean_absolute_difference_in_changes_between_members_as_percent_of_their_mean_size": 10.2}, "LDA against r²SCAN+rVV10": {"on_each_member's_sign": {"agree": 14, "disagree": 0}, "on_each_pair's_order": {"agree": 91, "disagree": 0}, "mean_difference": 0.714, "mean_absolute_difference_as_percent_of_the_mean_size": 8.2, "mean_absolute_difference_in_changes_between_members_as_percent_of_their_mean_size": 12.0}}}, {"quantity": "the wurtzite phase's thickness coupling kt², in %", "methods_and_checks": ["DFT, for one domain at 0 K, from structures that the learned potential PET-MAD proposed. Each functional has its own relaxations. This quantity wasn't checked against measurements in GaN."], "members": [{"member": "n = 0 (Ga48N48)", "r²SCAN+rVV10": 1.6, "r²SCAN": 1.4, "PBEsol": 1.5, "LDA": 1.7, "HSE06": 1.6}, {"member": "n = 2 (Ga46Sc2N48)", "r²SCAN+rVV10": 2.0, "r²SCAN": 1.8, "PBEsol": 1.8, "LDA": 2.1, "HSE06": 2.0}, {"member": "n = 4 (Ga44Sc4N48)", "r²SCAN+rVV10": 2.8, "r²SCAN": 2.4, "PBEsol": 2.5, "LDA": 2.8, "HSE06": 2.7}, {"member": "n = 6 (Ga42Sc6N48)", "r²SCAN+rVV10": 3.4, "r²SCAN": 3.0, "PBEsol": 3.1, "LDA": 3.5, "HSE06": 3.3}, {"member": "n = 8 (Ga40Sc8N48)", "r²SCAN+rVV10": 4.3, "r²SCAN": 3.8, "PBEsol": 4.0, "LDA": 4.5, "HSE06": 4.2}, {"member": "n = 10 (Ga38Sc10N48)", "r²SCAN+rVV10": 5.3, "r²SCAN": 4.7, "PBEsol": 5.0, "LDA": 5.5, "HSE06": 5.0}, {"member": "n = 12 (Ga36Sc12N48)", "r²SCAN+rVV10": 7.2, "r²SCAN": 6.4, "PBEsol": 6.8, "LDA": 7.5, "HSE06": 6.7}, {"member": "n = 14 (Ga34Sc14N48)", "r²SCAN+rVV10": 7.9, "r²SCAN": 7.0, "PBEsol": 7.5, "LDA": 8.3, "HSE06": 7.4}, {"member": "n = 16 (Ga32Sc16N48)", "r²SCAN+rVV10": 10.1, "r²SCAN": 8.9, "PBEsol": 9.6, "LDA": 10.7, "HSE06": 9.3}, {"member": "n = 18 (Ga30Sc18N48)", "r²SCAN+rVV10": 11.7, "r²SCAN": 10.2, "PBEsol": 11.2, "LDA": 12.6, "HSE06": 10.5}, {"member": "n = 20 (Ga28Sc20N48)", "r²SCAN+rVV10": 13.9, "r²SCAN": 12.1, "PBEsol": 13.5, "LDA": 15.2, "HSE06": 12.4}, {"member": "n = 22 (Ga26Sc22N48)", "r²SCAN+rVV10": 18.0, "r²SCAN": 15.5, "PBEsol": 17.5, "LDA": 20.1, "HSE06": 15.6}, {"member": "n = 24 (Ga24Sc24N48)", "r²SCAN+rVV10": 26.8, "r²SCAN": 23.1, "PBEsol": 27.0, "LDA": 31.8, "HSE06": 23.0}, {"member": "n = 28 (Sc28Ga20N48)", "r²SCAN+rVV10": 43.8, "r²SCAN": 41.0, "PBEsol": 45.3, "LDA": 44.0, "HSE06": 42.4}, {"member": "n = 32 (Sc32Ga16N48)", "r²SCAN+rVV10": 34.1, "r²SCAN": 36.7, "HSE06": 35.5}], "agreement": {"margin": 0.15, "all methods": {"on_each_member's_sign": {"agree": 15, "disagree": 0}, "on_each_pair's_order": {"agree": 105, "disagree": 0}}, "r²SCAN against r²SCAN+rVV10": {"on_each_member's_sign": {"agree": 15, "disagree": 0}, "on_each_pair's_order": {"agree": 105, "disagree": 0}, "mean_difference": -0.993, "mean_absolute_difference_as_percent_of_the_mean_size": 10.4, "mean_absolute_difference_in_changes_between_members_as_percent_of_their_mean_size": 11.5}, "HSE06 against r²SCAN+rVV10": {"on_each_member's_sign": {"agree": 15, "disagree": 0}, "on_each_pair's_order": {"agree": 105, "disagree": 0}, "mean_difference": -0.753, "mean_absolute_difference_as_percent_of_the_mean_size": 7.3, "mean_absolute_difference_in_changes_between_members_as_percent_of_their_mean_size": 9.6}, "PBEsol against r²SCAN+rVV10": {"on_each_member's_sign": {"agree": 14, "disagree": 0}, "on_each_pair's_order": {"agree": 91, "disagree": 0}, "mean_difference": -0.179, "mean_absolute_difference_as_percent_of_the_mean_size": 3.7, "mean_absolute_difference_in_changes_between_members_as_percent_of_their_mean_size": 3.6}, "LDA against r²SCAN+rVV10": {"on_each_member's_sign": {"agree": 14, "disagree": 0}, "on_each_pair's_order": {"agree": 91, "disagree": 0}, "mean_difference": 0.821, "mean_absolute_difference_as_percent_of_the_mean_size": 7.2, "mean_absolute_difference_in_changes_between_members_as_percent_of_their_mean_size": 9.8}}}, {"quantity": "the wurtzite phase's C33, in GPa", "methods_and_checks": ["DFT, for one domain at 0 K, from structures that the learned potential PET-MAD proposed. Each functional has its own relaxations. Against measurements, the stiffness of stress-free cells in r²SCAN+rVV10 had errors of −2 to +5% (5 values) in GaN."], "members": [{"member": "n = 0 (Ga48N48)", "r²SCAN+rVV10": 404.0, "r²SCAN": 399.0, "PBEsol": 382.0, "LDA": 409.0, "HSE06": 401.0}, {"member": "n = 2 (Ga46Sc2N48)", "r²SCAN+rVV10": 379.0, "r²SCAN": 375.0, "PBEsol": 359.0, "LDA": 383.0, "HSE06": 378.0}, {"member": "n = 4 (Ga44Sc4N48)", "r²SCAN+rVV10": 353.0, "r²SCAN": 350.0, "PBEsol": 335.0, "LDA": 357.0, "HSE06": 353.0}, {"member": "n = 6 (Ga42Sc6N48)", "r²SCAN+rVV10": 332.0, "r²SCAN": 329.0, "PBEsol": 314.0, "LDA": 334.0, "HSE06": 333.0}, {"member": "n = 8 (Ga40Sc8N48)", "r²SCAN+rVV10": 310.0, "r²SCAN": 309.0, "PBEsol": 294.0, "LDA": 312.0, "HSE06": 312.0}, {"member": "n = 10 (Ga38Sc10N48)", "r²SCAN+rVV10": 293.0, "r²SCAN": 292.0, "PBEsol": 278.0, "LDA": 294.0, "HSE06": 296.0}, {"member": "n = 12 (Ga36Sc12N48)", "r²SCAN+rVV10": 269.0, "r²SCAN": 270.0, "PBEsol": 256.0, "LDA": 269.0, "HSE06": 273.0}, {"member": "n = 14 (Ga34Sc14N48)", "r²SCAN+rVV10": 257.0, "r²SCAN": 257.0, "PBEsol": 244.0, "LDA": 256.0, "HSE06": 261.0}, {"member": "n = 16 (Ga32Sc16N48)", "r²SCAN+rVV10": 234.0, "r²SCAN": 236.0, "PBEsol": 222.0, "LDA": 232.0, "HSE06": 239.0}, {"member": "n = 18 (Ga30Sc18N48)", "r²SCAN+rVV10": 217.0, "r²SCAN": 220.0, "PBEsol": 206.0, "LDA": 213.0, "HSE06": 224.0}, {"member": "n = 20 (Ga28Sc20N48)", "r²SCAN+rVV10": 201.0, "r²SCAN": 205.0, "PBEsol": 191.0, "LDA": 196.0, "HSE06": 209.0}, {"member": "n = 22 (Ga26Sc22N48)", "r²SCAN+rVV10": 180.0, "r²SCAN": 186.0, "PBEsol": 172.0, "LDA": 174.0, "HSE06": 190.0}, {"member": "n = 24 (Ga24Sc24N48)", "r²SCAN+rVV10": 150.0, "r²SCAN": 157.0, "PBEsol": 140.0, "LDA": 138.0, "HSE06": 161.0}, {"member": "n = 28 (Sc28Ga20N48)", "r²SCAN+rVV10": 114.0, "r²SCAN": 112.0, "PBEsol": 109.0, "LDA": 126.0, "HSE06": 109.0}, {"member": "n = 32 (Sc32Ga16N48)", "r²SCAN+rVV10": 154.0, "r²SCAN": 144.0, "HSE06": 148.0}], "agreement": {"margin": 1.5, "all methods": {"on_each_member's_sign": {"agree": 15, "disagree": 0}, "on_each_pair's_order": {"agree": 104, "disagree": 1}}, "r²SCAN against r²SCAN+rVV10": {"on_each_member's_sign": {"agree": 15, "disagree": 0}, "on_each_pair's_order": {"agree": 104, "disagree": 1}, "mean_difference": -0.4, "mean_absolute_difference_as_percent_of_the_mean_size": 1.4, "mean_absolute_difference_in_changes_between_members_as_percent_of_their_mean_size": 4.9}, "HSE06 against r²SCAN+rVV10": {"on_each_member's_sign": {"agree": 15, "disagree": 0}, "on_each_pair's_order": {"agree": 104, "disagree": 1}, "mean_difference": 2.67, "mean_absolute_difference_as_percent_of_the_mean_size": 1.8, "mean_absolute_difference_in_changes_between_members_as_percent_of_their_mean_size": 5.8}, "PBEsol against r²SCAN+rVV10": {"on_each_member's_sign": {"agree": 14, "disagree": 0}, "on_each_pair's_order": {"agree": 91, "disagree": 0}, "mean_difference": -13.6, "mean_absolute_difference_as_percent_of_the_mean_size": 5.2, "mean_absolute_difference_in_changes_between_members_as_percent_of_their_mean_size": 5.5}, "LDA against r²SCAN+rVV10": {"on_each_member's_sign": {"agree": 14, "disagree": 0}, "on_each_pair's_order": {"agree": 91, "disagree": 0}, "mean_difference": 0.0, "mean_absolute_difference_as_percent_of_the_mean_size": 1.6, "mean_absolute_difference_in_changes_between_members_as_percent_of_their_mean_size": 6.4}}}]}